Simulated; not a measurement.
{"formula": "Tl2YBiSe4", "space_group": "P2/m", "property": "relaxed structure and formation energy", "method": {"name": "r²SCAN+rVV10", "program": "dft"}, "notes": ["A learned potential took the relaxation's first steps, and DFT finished it. No distortion of lower symmetry was looked for, except any that an order of spins or orbitals brings, so the crystal may be unstable against one.", "The values with spin–orbit coupling rest on a further run, with no atom moved. All the others leave it out. In our tests on four compounds of Pb, formation energies lay 0.12 eV per atom below measured enthalpies on average without the coupling, and 0.03 below with it.", "The hull is built from a list of measured and predicted phases of these elements, in the same method. Most of those were relaxed by a learned potential and then loosely by DFT, which in a few left the potential's cell as it was.", "In our tests the cohesive energies of 22 transition metals missed by 0.4 eV per atom on average, and a compound carries its elements' errors in proportion.", "Without spin–orbit coupling, which lowers free atoms of Tl, Pb, Bi and Po, the cohesive energy is too high.", "A label such as Tl1 counts that element's sites, in the structure's order.", "Our list of phases has no other structure of this formula, so none was compared.", "Its two gaps alone don't show whether spin–orbit coupling has inverted the bands.", "Without spin–orbit coupling, the gap in r²SCAN+rVV10 of a compound of Pb, Bi or Po can be far wider than the real one, as it is in PbTe and Bi₂Te₃.", "With spin–orbit coupling a gap in r²SCAN+rVV10 is usually too narrow, unless the bands are inverted, so it needn't be nearer the real one than the gap without."], "caution": "Some of these results are doubtful; see the notes after them.", "structure": {"cell": {"a": 7.294, "b": 4.188, "c": 7.992, "beta": 107.56}, "sites": [["Tl", "1a", 0, 0, 0], ["Tl", "1e", 0.5, 0.5, 0], ["Y", "1f", 0, 0.5, 0.5], ["Bi", "1g", 0.5, 0, 0.5], ["Se", "2m", 0.23, 0, 0.7089], ["Se", "2n", 0.2551, 0.5, 0.2863]], "relaxed_in": "r²SCAN+rVV10", "before_relaxation": {"source": "a calculated one from the Alexandria database", "space_group": "P2/m", "cell": {"a": 7.39, "b": 4.246, "c": 8.085, "beta": 107.63}, "sites": [["Tl", "1a", 0, 0, 0], ["Tl", "1e", 0.5, 0.5, 0], ["Y", "1f", 0, 0.5, 0.5], ["Bi", "1g", 0.5, 0, 0.5], ["Se", "2m", 0.2291, 0, 0.7069], ["Se", "2n", 0.2554, 0.5, 0.2883]]}}, "values": {"formation_energy_eV_per_atom": -1.053, "energy_above_hull_meV_per_atom": 3, "cohesive_energy_eV_per_atom": 3.85, "band_gap_eV": 0.7, "gap_is_direct": false, "least_direct_gap_eV": 1.36, "density_g_per_cm3": 7.3, "volume_Å3_per_atom": 29.09, "magnetic_order": "none", "formation_energy_with_spin_orbit_eV_per_atom": -0.98, "band_gap_with_spin_orbit_eV": 0.15, "least_direct_gap_with_spin_orbit_eV": 0.67, "dimensions_of_bonding": 3, "is_polar": false, "nearest_neighbours_Å": {"Y–Se": 2.88, "Bi–Se": 2.94, "Tl–Se": 3.24}, "neighbours": {"Tl1": "6 Se (4 at 3.24 and 2 at 3.25 Å) [TlSe₆ octahedron, angles 79 to 101°]", "Tl2": "6 Se at 3.30 Å [TlSe₆ octahedron, angles 79 to 101°]", "Y": "6 Se at 2.88 Å [YSe₆ octahedron, angles 87 to 93°]", "Bi": "6 Se at 2.94 Å [BiSe₆ octahedron, angles 86 to 94°]", "Se1": "2 Y at 2.88 Å, 1 Bi at 2.94 Å and 3 Tl (1 at 3.25 and 2 at 3.30 Å)", "Se2": "1 Y at 2.88 Å, 2 Bi at 2.94 Å and 3 Tl (2 at 3.24 and 1 at 3.30 Å)"}, "lowest_mixture_of_other_formulas": [{"formula": "TlBiSe2", "space_group": "R-3m", "share_of_atoms": 0.5, "formation_energy_eV_per_atom": -0.505, "structure_is_from": "the Materials Project"}, {"formula": "TlYSe2", "space_group": "R-3m", "share_of_atoms": 0.5, "formation_energy_eV_per_atom": -1.608, "structure_is_from": "the Materials Project"}], "energy_above_that_mixture_meV_per_atom": 3}, "notes_on_the_results": {"notes": ["With a gap as narrow as this crystal's, r²SCAN+rVV10 can put the wrong valley lowest, as it does in Ge.", "Through its 6 Se, Tl1 shares edges with 6 Tl, 4 Y and 2 Bi, and corners with 6 Bi. Through its 6 Se, Tl2 shares edges with 6 Tl, 2 Y and 4 Bi, and corners with 6 Y. Through its 6 Se, Y shares edges with 6 Tl, 2 Y and 4 Bi, and corners with 6 Tl. Through its 6 Se, Bi shares edges with 6 Tl, 4 Y and 2 Bi, and corners with 6 Tl.", "The formation energy is relative to hcp Tl, hcp Y (ferromagnetic in r²SCAN+rVV10, unlike the real metal; the moments lower that metal by about 40 meV per Y atom), rhombohedral Bi and trigonal Se.", "No moments survive from a start with parallel spins.", "The band gap is indirect, from the zone-boundary point k = (0, 0, 0.5) to the zone-boundary point k = (0.5, 0.5, −0.5). The least direct gap lies at Γ. Here k is in the reciprocal axes of the conventional cell."], "on_the_method": {"known_error": "On compounds with a large volume per atom in our tests, it missed measured formation enthalpies by 0.06 eV per atom and volumes by 1.7% on average. Its competing phases and elements may have used any of our builds. Put on one zero, their energies agreed within 0.13 meV per atom in nine of ten, but about one magnetic run in fifty ended in another state."}}, "run_times": {"relaxation_and_ground_state": ["The learned potential PET-MAD, first guess at the structure, which DFT may not use (8 atoms): 12 s on 4 vCPUs (Intel Xeon).", "r²SCAN+rVV10 single point, 3 runs (8 atoms): from 10 s (36 k-points, spin-polarised) to 23 s (192 k-points) on 4 vCPUs (Intel Xeon), summing to 43 s.", "r²SCAN+rVV10 relaxation, 2 runs (8 atoms): 11 s (80 k-points, 6 steps) and 11 s (168 k-points, 4 steps) on 16 vCPUs.", "r²SCAN+rVV10 single point with band energies (8 atoms, 36 k-points, bands at 109 k-points): 9 s on 16 vCPUs (AMD EPYC).", "r²SCAN+rVV10 single point with band energies (8 atoms, 36 k-points, bands at 42 k-points): 14 s on 4 vCPUs (Intel Xeon).", "r²SCAN+rVV10+SOC single point with band energies, 2 runs (8 atoms, 32 k-points): 10 s (bands at 12 k-points) and 11 s (with a search for the band edges over many further k-points) on 16 vCPUs (AMD EPYC).", "Together these used 18 vCPU-minutes."]}}